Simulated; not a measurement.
{"formula": "Fe3Al", "space_group": "P2/m", "property": "magnetocrystalline anisotropy and orbital moments", "method": {"name": "r²SCAN with spin–orbit coupling, in the projected form, by second variation, summed by tetrahedra, without the spins' canting", "program": "dft", "known_error": "On 20 ferromagnetic metals in our tests, given their measured structures and orders, it had the measured easy direction for 16 and the anisotropy constant within a factor of two for 10, but another order can reverse its sign. r²SCAN has no unique form for spins that can tilt. On 60 random magnets with small cells, in the DFT code but with smearing, older PAW data and coarser k-meshes, the spin–orbit part in its multicollinear form, which we trust less, differed from the projected form's by a median of 21%, and had the other sign for 6."}, "notes": ["These values belong to the calculated collinear order, which may well not be the real one, and another order would have others.", "The anisotropy field is 2K/M, the magnetic hardness is √(K/μ₀M²), and the bound on the energy product is for a coercivity as large as that field.", "The anisotropy is for 0 K, and includes the dipolar energy. We haven't tested the orbital moments against measurements.", "An element's sites are numbered as they come in the structure.", "The remaining notes are on the crystal's structure and ground state.", "r²SCAN puts the magnetic metals Cr, Fe and Co too low in energy beside many of their compounds, so one that has been made can seem unstable, most of all where that element is among its competing phases.", "r²SCAN can give a metal moments that are too large, or that the real one lacks, and can choose the wrong order."], "caution": "The crystal's structure or ground state is in some doubt; see the notes after the results.", "structure": {"cell": {"a": 2.527, "b": 4.047, "c": 4.861, "beta": 100.58}, "sites": [["Fe", "1a", 0, 0, 0], ["Fe", "2n", 0.2333, 0.5, 0.756], ["Al", "1g", 0.5, 0, 0.5]], "relaxed_in": "r²SCAN", "starting_structure": "a calculated one from the Alexandria database"}, "values": {"anisotropy_constant_MJ_per_m3": 0.22, "anisotropy_energy_meV_per_magnetic_atom": 0.022, "easy_axis": "[1 0 0.45]", "hard_axis": "b", "direction_is_clear_of_the_k_point_error": true, "anisotropy_field_T": 0.31, "magnetic_hardness_parameter": 0.29, "bound_on_the_energy_product_kJ_per_m3": 365, "spin_magnetisation_T": 1.79, "orbital_moments_μB": {"spins along [1 0 0.45]": {"Fe1": 0.05, "Fe2": 0.058, "Al": -0.002}, "spins along [1 0 −0.64]": {"Fe1": 0.054, "Fe2": 0.056, "Al": -0.002}}}, "measured": ["Measured on Fe3Al (Fe3Al-type ordered, Fm-3m): magnetic anisotropy constant -0.019 MJ/m³ (80 K, K1, annealed, ordered).", "Measured on Fe3Al (Fm-3m): magnetic anisotropy constant -0.008 MJ/m³ (298 K, annealed, fully ordered, 13.9 wt% Al).", "Measured on Fe3Al (Fm-3m): saturation magnetisation 1.4 T.", "Measured on Fe3Al (phase not stated): saturation magnetisation 1.4 T (13 wt% Al)."], "ground_state": {"method": "r²SCAN", "program": "dft", "energy_above_hull_meV_per_atom": 47, "magnetic_order": "ferromagnetic"}, "notes_on_the_results": {"notes": ["Spin–orbit coupling is added to the collinear state by second variation. In r²SCAN the spin moments within atomic spheres are Fe1 2.67, Fe2 2.66, Al −0.11 μB.", "The easiest direction is [1 0 0.45]. Spins along [1 0 −0.64] cost 0.0224 meV per magnetic atom more, and along b, the hardest, 0.0703. The barrier between the first two is K = 0.221 MJ/m³, to within about 0.022 from the k-points and how they are summed.", "In meV per magnetic atom, the energy along [1 0 −0.64] less that along [1 0 0.45] is made of +0.0218 from spin–orbit coupling in second variation with smearing, +0.0022 from removing the smearing and −0.0015 from the dipolar fields between the atoms (without a sample's shape). Half the change in each element's spin–orbit energy is Fe +0.0220, Al +0.0001. That splits what two elements cause together equally between them, and would add up to the first part if second order were exact.", "Orbital moments are means over a site's atoms, projected on orthogonalised (Löwdin) atomic orbitals, in second variation, and positive where parallel to the atom's spin.", "The dipolar part is summed over the spin density of the run without spin–orbit coupling. It leaves out each atom's field on itself, taking an atom to be all the points that lie nearest to it. With touching spheres as the atoms, it would be −0.0016 meV per magnetic atom, in place of −0.0015.", "In its projected form, r²SCAN sees the spin density only along the direction that is being tested, so a tilt of the spins away from that direction has no exchange field. Symmetry lets the spins cant when they lie along some of these directions. The projected form leaves out the energy of that canting, which can exceed the whole anisotropy, and reverse its sign.", "The finest k-mesh has 7,168 points. The directions' energies are summed on it by tetrahedra, which have no smearing but converge more slowly with the k-mesh. The density, the spin and orbital moments and the elements' shares have a Gaussian smearing of 0.1 eV. The PAW data and the cutoff, of 561 eV, are the defaults of the DFT code.", "The remaining notes are on the crystal's structure and ground state.", "The crystal lies 47 meV per atom above another structure of this formula, one from our own calculations in space group R-3m."]}, "run_times": {"this_property": ["r²SCAN single point (4 atoms, 896 k-points, spin-polarised): 15 s on 4 vCPUs (Intel Xeon).", "NumPy and SciPy, dipolar sum over the spin density: 1 s on 4 vCPUs (Intel Xeon).", "r²SCAN single point with force-theorem magnetic anisotropy, continued from the converged state (4 atoms, 896 k-points, 7,168-point k-mesh for the non-self-consistent bands, spin-polarised): 2.1 min on 4 vCPUs (Intel Xeon).", "Together these used 9.5 vCPU-minutes."]}}